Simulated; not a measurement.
{"formula": "Zr2TiS4", "space_group": "C2/m", "property": "orbital make-up of the electronic states", "method": {"name": "r²SCAN, with Löwdin's projections of the states", "program": "our DFT code", "known_error": "In our tests on 61 crystals, our DFT code and VASP agreed within 0.05 eV on a centre and 1 point on a share nine times in ten, but another choice of orbitals often changes a share by 10 to 60% of itself, and typically moves a centre by 0.1 eV, or by 0.3 for an early metal's d and 0.7 for a metal's p."}, "notes": ["Our DFT code projects the states on free atoms' orbitals, made orthogonal by Löwdin's method, and our own script averages over energy, so counts and shares are approximate.", "A shell's centre is the mean energy of the middle 80% of its filled states, over all its element's atoms, and its marks are the means around their 10% and 90% points. Its count includes its share of the bonds, so a formally empty shell has one too.", "Energies are from the Fermi level, and states are counted down to −17 eV. A shell may have gaps between its marks, so its centre is a mean and needn't be a level. Weight in a distant band can pull a mark far out, and the centre too.", "Densities of states are of both spins, and are converged to about 5%, except beside narrow peaks and in dips. Those at the Fermi level are averaged over about 0.1 eV, so beside a steep edge they take in its tail.", "The rest of the states lies in shells that aren't named, such as most elements' outer s, or in no orbital, as between the atoms. Most metals' empty p shells aren't projected on, so their neighbours' counts and shares take in part of that weight.", "The remaining notes are on the crystal's structure and ground state.", "Without a U, r²SCAN can turn an insulating sulfide or selenide with moments into a metal, as r²SCAN did GaV₄S₈ in our tests, though most such metals had no gap in HSE06 either.", "r²SCAN can give a metal moments that are too large, or that the real one lacks, and can choose the wrong order."], "caution": "The crystal's structure or ground state is in some doubt; see the notes after the results.", "values": {"filled_shells": {"Zr 4d": {"electrons_per_atom": 3.0, "centre_eV": null, "lower_mark_eV": null, "upper_mark_eV": -0.4}, "Ti 3d": {"electrons_per_atom": 2.8, "centre_eV": -2.35, "lower_mark_eV": -7.1, "upper_mark_eV": -0.2}, "S 3p": {"electrons_per_atom": 4.6, "centre_eV": -4.58, "lower_mark_eV": -6.2, "upper_mark_eV": -3.1}}, "states_at_the_fermi_level_per_eV_per_atom": 0.38, "mean_states_per_eV_per_atom_in_ranges_from_the_fermi_level": {"−1.5 to 0 eV": 0.38, "−0.3 to 0 eV": 0.55, "0 to 0.3 eV": 0.44, "0 to 1.5 eV": 0.63}, "shares_at_the_fermi_level_percent": {"Zr 4d": 50, "Ti 3d": 35, "S 3p": 10, "the rest": 5}, "states_at_the_fermi_level_per_eV_per_atom_of_its_element": {"Zr 4d": 0.66, "Ti 3d": 0.92, "S 3p": 0.068}}, "structure": {"cell": {"a": 13.75, "b": 3.557, "c": 6.253, "beta": 117.35}, "sites": [["Zr", "4i", 0.2571, 0, 0.2446], ["Ti", "2a", 0, 0, 0], ["S", "4i", 0.1178, 0, 0.7939], ["S", "4i", 0.3767, 0, 0.7186]], "relaxed_in": "r²SCAN", "starting_structure": "a calculated one from the Alexandria database"}, "ground_state": {"method": "r²SCAN", "program": "our DFT code", "energy_above_hull_meV_per_atom": 54, "magnetic_order": "antiferromagnetic", "kind_of_order_is_decided_in_this_method": false}, "notes_on_the_results": {"notes": ["Part of Zr 4d lies far down, among the s bands, which pull its lower mark down to −10.1 eV, and can pull its centre too, which comes out at −3.66 eV, so neither is given as a value.", "Within 1.5 eV of the Fermi level the density of states, per eV and atom and averaged over about 0.1 eV, is highest (0.78) at +1.10 eV. Unaveraged, it is under 0.002, as in a gap or a very light band, from about −2.13 to −1.38 eV.", "The remaining notes are on the crystal's structure and ground state.", "The magnetic order is undecided, since the lowest states are too close to rank with confidence."]}, "run_times": {"this_property": ["Our DFT code, r²SCAN single point with density of states (28 atoms, 120 k-points, 560-point k-mesh for the density of states, spin-polarised): 4.2 min on 16 vCPUs (AMD EPYC)."]}}